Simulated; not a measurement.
{"formula": "YCoGa5", "space_group": "P4/mmm", "property": "relaxed structure and formation energy", "method": {"name": "r²SCAN", "program": "dft", "known_error": "On alloys and other crystals with few anions or none in our tests, it missed measured formation enthalpies by 0.05 eV per atom and volumes by 1.5% on average."}, "notes": ["A learned potential took the relaxation's first steps, and DFT finished it. No distortion of lower symmetry was looked for, except any that an order of spins or orbitals brings, so the crystal may be unstable against one.", "The hull is built from a list of measured and predicted phases of these elements, in the same method. Most of those were relaxed by a learned potential and then loosely by DFT, which in a few left the potential's cell as it was.", "In our tests the cohesive energies of 22 transition metals missed by 0.4 eV per atom on average, and a compound carries its elements' errors in proportion.", "The states at the Fermi level are averaged over about 0.1 eV.", "A label such as Ga1 counts that element's sites, in the structure's order.", "Our list of phases has no other structure of this formula, so none was compared.", "r²SCAN puts the magnetic metals Cr, Fe and Co too low in energy beside many of their compounds, so one that has been made can seem unstable, most of all where that element is among its competing phases. In our tests, the formation energies of CoSb, Co₂P, Zr₂Co, HfCo₂, FeGe, FeSi and Cr₃Si lay about 0.1 to 0.2 eV per atom above measured ones, but those of Pt's alloys with Cr or Fe (CrPt₃, FePt, FePt₃ and Fe₃Pt) lay about as far below."], "structure": {"cell": {"a": 4.186, "c": 6.762}, "sites": [["Y", "1a", 0, 0, 0], ["Co", "1b", 0, 0, 0.5], ["Ga", "1c", 0.5, 0.5, 0], ["Ga", "4i", 0, 0.5, 0.3123]], "relaxed_in": "r²SCAN", "before_relaxation": {"source": "a calculated one from the Materials Project", "space_group": "P4/mmm", "cell": {"a": 4.178, "c": 6.775}, "sites": [["Y", "1a", 0, 0, 0], ["Co", "1b", 0, 0, 0.5], ["Ga", "1c", 0.5, 0.5, 0], ["Ga", "4i", 0, 0.5, 0.3122]]}}, "values": {"formation_energy_eV_per_atom": -0.449, "energy_above_hull_meV_per_atom": 0, "cohesive_energy_eV_per_atom": 3.74, "band_gap_eV": 0.0, "states_at_fermi_level_per_eV_per_atom": 0.26, "unenhanced_sommerfeld_coefficient_mJ_per_K2_per_mol_of_atoms": 0.62, "density_g_per_cm3": 6.96, "volume_Å3_per_atom": 16.93, "magnetic_order": "none", "dimensions_of_bonding": 3, "is_polar": false, "nearest_neighbours_Å": {"Co–Ga": 2.45, "Y–Ga": 2.96}, "neighbours": {"Y": "12 Ga (4 at 2.96 and 8 at 2.97 Å)", "Co": "8 Ga at 2.45 Å [cube]", "Ga1": "4 Y at 2.96 Å and 8 Ga at 2.97 Å [cuboctahedron]", "Ga2": "2 Co at 2.45 Å, 7 Ga (1 at 2.54, 4 at 2.96 and 2 at 2.97 Å) and 2 Y at 2.97 Å"}, "shortest_distances_of_other_pairs_Å": {"Y–Co": 3.38}, "lowest_mixture_of_other_formulas": [{"formula": "Y4Co3Ga16", "space_group": "P4/mmm", "share_of_atoms": 0.773, "formation_energy_eV_per_atom": -0.512, "structure_is_from": "the Materials Project"}, {"formula": "CoGa3", "space_group": "P4_2/mnm", "share_of_atoms": 0.168, "formation_energy_eV_per_atom": -0.187, "structure_is_from": "the Materials Project"}, {"formula": "YGa6", "space_group": "P4/nbm", "share_of_atoms": 0.059, "formation_energy_eV_per_atom": -0.345, "structure_is_from": "the Materials Project"}], "energy_above_that_mixture_meV_per_atom": -1}, "measured": ["The measured Debye temperature is 407 K, from the heat capacity, on a single crystal (Zhu et al., arXiv:1307.3643, 2013).", "The measured Sommerfeld coefficient is 6.64 mJ/K² per mole of formula units, from the heat capacity, on a single crystal (Zhu et al., arXiv:1307.3643, 2013).", "Measured: Sommerfeld coefficient 0.949 mJ/(K² mol of atoms) (from the heat capacity, on a single crystal)."], "notes_on_the_results": {"notes": ["The formation energy is relative to hcp Y (ferromagnetic in r²SCAN, unlike the real metal; the moments lower it by about 40 meV per atom), ferromagnetic fcc Co (lower in r²SCAN than its usual form) and α-Ga.", "The relaxed crystal is itself among the listed phases, one from the Materials Project, and the Materials Project or the COD lists a sample in its space group.", "No lower state came from starting with parallel or opposed spins."]}, "run_times": {"relaxation_and_ground_state": ["r²SCAN single point, 9 runs: from 5 s (7 atoms, 288 k-points, light settings) to 46 s (7 atoms, 294 k-points, spin-polarised, light settings) on 4 vCPUs, summing to 3.8 min.", "r²SCAN single point (14 atoms, 144 k-points, spin-polarised, light settings): 10 s on 16 vCPUs (AMD EPYC).", "r²SCAN relaxation (7 atoms, 300 k-points, 5 steps): 26 s on 4 vCPUs (Intel Xeon 6975P-C).", "r²SCAN single point with band energies (7 atoms, 384 k-points, bands at 186 k-points): 12 s on 4 vCPUs (AMD EPYC 9R45).", "Together these used 20 vCPU-minutes."]}}